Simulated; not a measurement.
{"formula": "YCo4Au3O12", "space_group": "Im-3", "property": "effective masses", "method": {"name": "r²SCAN+U without spin–orbit coupling or phonons, as the bare bands' conductivity masses, averaged over each edge's carriers at 300 K", "program": "The DFT code and BoltzTraP2 26.3.1"}, "notes": ["The distance to the next band is the least at one k-point, among the states within 0.1 eV of the edge.", "Coordinates of k are in the reciprocal axes of the conventional cell.", "The remaining notes are on the crystal's structure and ground state.", "In a compound of low-spin Fe, Co or Ni without moments, the gap in r²SCAN+U can be too wide as well as too narrow."], "caution": "Some of these results are doubtful; see the notes after them.", "structure": {"cell": {"a": 7.317}, "sites": [["Y", "2a", 0, 0, 0], ["Co", "8c", 0.25, 0.25, 0.25], ["Au", "6b", 0, 0.5, 0.5], ["O", "24g", 0, 0.1765, 0.2913]], "relaxed_in": "r²SCAN+U (U = 2.3 eV on Co)", "starting_structure": "a calculated one from the Open Quantum Materials Database"}, "values": {"electron_mass_mₑ": 1.8, "electron_density_of_states_mass_mₑ": 3.6, "effective_density_of_conduction_states_at_300_K_per_cm3": 1.7e+20, "conduction_bottom_at": "Γ", "distance_to_the_next_conduction_band_eV": 0.0, "hole_mass_mₑ": 6.6, "hole_density_of_states_mass_mₑ": 16, "effective_density_of_valence_states_at_300_K_per_cm3": 1.6e+21, "valence_top_at": "near k = (0.17, 0.16, 0.16)", "distance_to_the_next_valence_band_eV": 0.27}, "ground_state": {"method": "r²SCAN+U", "program": "dft", "energy_above_hull_meV_per_atom": 12, "magnetic_order": "none"}, "notes_on_the_results": {"notes": ["Two bands meet at the conduction bottom, to within 5 meV.", "The valence band comes within 0.02 eV of its top at a point near k = (0.25, 0, 0.08) too.", "HSE06 puts the valence top near k = (0.33, 0, 0), so the holes' masses may differ from these.", "The gap of these bands, 1.45 eV, is well under HSE06's with spin–orbit coupling, 2.80, but HSE06 can overstate the gaps of such compounds, so either may be the nearer."], "on_the_method": {"known_error": "We have no test on bands as narrow as its holes', whose masses depend strongly on the functional and the U, and whose real carriers often hop as small polarons."}}, "run_times": {"this_property": ["r²SCAN+U single point with band energies, 6 runs (20 atoms, 192 k-points): from 11 s (bands at 27 k-points) to 38 s (bands at 320 k-points) on 16 vCPUs (AMD EPYC), summing to 2.3 min.", "r²SCAN+U single point with band energies (20 atoms, 192 k-points, bands at 1 k-point): 21 s on 4 vCPUs (AMD EPYC).", "BoltzTraP2, band interpolation and Boltzmann transport (20 atoms, 11 bands, 581 irreducible k-points): 23 s on 4 vCPUs (AMD EPYC).", "Together these used 40 vCPU-minutes."]}}